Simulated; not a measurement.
{"formula": "PdS2O7", "space_group": "P2_1/c", "property": "electric field gradients and quadrupole couplings", "method": {"name": "r²SCAN", "program": "dft", "known_error": "In our tests on 74 crystals, none a known magnet or with a U, 83 quadrupole couplings lay typically 10% from the measured ones, but small ones can be far off, and in four salts with nearly degenerate d orbitals Fe's Mössbauer splittings were mostly 1.6 to 3 times too large."}, "notes": ["The gradients are for atoms at rest. Vzz is the tensor's principal value of largest size. A coupling is the size of eQVzz/h, for the isotope's tabulated quadrupole moment Q (Stone, IAEA, INDC(NDS)-0833, 2021). A site's number counts its element's sites in the structure's order.", "The gradients are those of the magnetic state, whose order, uneven filling of the orbitals or slight distortion can give a site a gradient or an asymmetry that the structure's symmetry forbids. Where it makes a site's atoms differ, the largest is given. An NQR line leaves out the hyperfine field of that order, which would split it.", "The remaining notes are on the crystal's structure and ground state.", "r²SCAN can choose the wrong magnetic order, or give one to a crystal that really has none."], "caution": "The crystal's structure or ground state is in some doubt; see the notes after the results.", "values": {"sites": {"Pd": {"Vzz_1e21_V_per_m2": null}, "S1": {"Vzz_1e21_V_per_m2": 7.14, "asymmetry": 0.06, "isotope": "33S", "quadrupole_coupling_size_MHz": 12.0, "highest_NQR_line_MHz": 5.99}, "S2": {"Vzz_1e21_V_per_m2": 6.8, "asymmetry": 0.1, "isotope": "33S", "quadrupole_coupling_size_MHz": 11.4, "highest_NQR_line_MHz": 5.72}, "O1": {"Vzz_1e21_V_per_m2": 13.6, "asymmetry": 0.08, "Vzz_axis": "towards a neighbouring S", "isotope": "17O", "quadrupole_coupling_size_MHz": 8.43, "highest_NQR_line_MHz": 2.53}, "O2": {"Vzz_1e21_V_per_m2": 13.5, "asymmetry": 0.4, "Vzz_axis": "towards a neighbouring S", "isotope": "17O", "quadrupole_coupling_size_MHz": 8.37, "highest_NQR_line_MHz": 2.44}, "O3": {"Vzz_1e21_V_per_m2": 13.7, "asymmetry": 0.19, "Vzz_axis": "towards a neighbouring S", "isotope": "17O", "quadrupole_coupling_size_MHz": 8.47, "highest_NQR_line_MHz": 2.52}, "O4": {"Vzz_1e21_V_per_m2": 13.6, "asymmetry": 0.3, "Vzz_axis": "towards a neighbouring S", "isotope": "17O", "quadrupole_coupling_size_MHz": 8.42, "highest_NQR_line_MHz": 2.48}, "O5": {"Vzz_1e21_V_per_m2": 17.5, "asymmetry": 0.76, "Vzz_axis": "at 28° to its shortest bond (to S)", "isotope": "17O", "quadrupole_coupling_size_MHz": 10.8, "highest_NQR_line_MHz": 2.98}, "O6": {"Vzz_1e21_V_per_m2": 13.6, "asymmetry": 0.2, "Vzz_axis": "towards a neighbouring S", "isotope": "17O", "quadrupole_coupling_size_MHz": 8.39, "highest_NQR_line_MHz": 2.5}, "O7": {"Vzz_1e21_V_per_m2": 14.2, "asymmetry": 0.36, "Vzz_axis": "towards a neighbouring S", "isotope": "17O", "quadrupole_coupling_size_MHz": 8.79, "highest_NQR_line_MHz": 2.57}}}, "structure": {"cell": {"a": 5.075, "b": 12.904, "c": 9.429, "beta": 121.2}, "sites": [["Pd", "4e", 0.1268, 0.1505, 0.3309], ["S", "4e", 0.2795, 0.6885, 0.5836], ["S", "4e", 0.3704, 0.0226, 0.6953], ["O", "4e", 0.0061, 0.1818, 0.0747], ["O", "4e", 0.1948, 0.5167, 0.2664], ["O", "4e", 0.22, 0.1091, 0.5829], ["O", "4e", 0.2516, 0.7484, 0.7057], ["O", "4e", 0.3167, 0.5676, 0.6465], ["O", "4e", 0.4461, 0.2112, 0.922], ["O", "4e", 0.4808, 0.5566, 0.1303]], "relaxed_in": "r²SCAN", "starting_structure": "a calculated one from the Materials Project"}, "ground_state": {"method": "r²SCAN", "program": "dft", "energy_above_hull_meV_per_atom": 0, "magnetic_order": "antiferromagnetic"}, "notes_on_the_results": {"notes": ["In 10²¹ V/m², Vzz comes out as +1.04 (asymmetry 0.74) at Pd. That isn't given as a value, since it's what is left of large parts that cancel, on which our codes have disagreed.", "By Löwdin's projections, O3's p orbital along the axis of Vzz holds 1.45 electrons, and the two across it 1.77 each on average; O5's p orbital along the axis of Vzz holds 1.35 electrons, and the two across it 1.77 each on average; O7's p orbital along the axis of Vzz holds 1.45 electrons, and the two across it 1.77 each on average. These counts move charge from anions to cations, so they compare only between sites with like neighbours, and to about 0.03 electron. In our tests such counts followed large changes of a gradient, but not always those of about 10%.", "The remaining notes are on the crystal's structure and ground state.", "Without a U, the gap in r²SCAN of a compound with moments on an open d shell can be several times too narrow."]}, "run_times": {"this_property": ["r²SCAN single point with electric field gradients (40 atoms, 80 k-points, spin-polarised): 84 s on 16 vCPUs (AMD EPYC).", "r²SCAN single point (40 atoms, 80 k-points, spin-polarised): 1.7 min on 16 vCPUs (AMD EPYC).", "Together these used 50 vCPU-minutes."]}}